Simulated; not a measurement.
{"formula": "MnRh5B2", "space_group": "Immm", "property": "orbital make-up of the electronic states", "method": {"name": "r²SCAN, with Löwdin's projections of the states", "program": "our DFT code", "known_error": "In our tests on 61 crystals, our DFT code and VASP agreed within 0.05 eV on a centre and 1 point on a share nine times in ten, but another choice of orbitals often changes a share by 10 to 60% of itself, and typically moves a centre by 0.1 eV, or by 0.3 for an early metal's d and 0.7 for a metal's p."}, "notes": ["Our DFT code projects the states on free atoms' orbitals, made orthogonal by Löwdin's method, and our own script averages over energy, so counts and shares are approximate.", "A shell's centre is the mean energy of the middle 80% of its filled states, over all its element's atoms, and its marks are the means around their 10% and 90% points. Its count includes its share of the bonds, so a formally empty shell has one too.", "Energies are from the Fermi level, and states are counted down to −12 eV, or −17 for B 2p. A shell may have gaps between its marks, so its centre is a mean and needn't be a level. Weight in a distant band can pull a mark far out, and the centre too.", "Densities of states are of both spins, and are converged to about 5%, except beside narrow peaks and in dips. Those at the Fermi level are averaged over about 0.1 eV, so beside a steep edge they take in its tail.", "The rest of the states lies in shells that aren't named, such as most elements' outer s, or in no orbital, as between the atoms. Most metals' empty p shells aren't projected on, so their neighbours' counts and shares take in part of that weight.", "The remaining notes are on the crystal's structure and ground state.", "r²SCAN can give a metal moments that are too large, or that the real one lacks, and can choose the wrong order."], "caution": "The crystal's structure or ground state is in some doubt; see the notes after the results.", "values": {"filled_shells": {"Mn 3d": {"electrons_per_atom": 5.4, "centre_eV": -2.96, "lower_mark_eV": -4.5, "upper_mark_eV": -1.1}, "Rh 4d": {"electrons_per_atom": 8.2, "centre_eV": -3.05, "lower_mark_eV": -5.8, "upper_mark_eV": -0.8}, "B 2p": {"electrons_per_atom": 2.3, "centre_eV": -4.78, "lower_mark_eV": -6.6, "upper_mark_eV": -1.6}}, "states_at_the_fermi_level_per_eV_per_atom": 0.68, "mean_states_per_eV_per_atom_in_ranges_from_the_fermi_level": {"−1.5 to 0 eV": 0.95, "−0.3 to 0 eV": 0.69, "0 to 0.3 eV": 0.66, "0 to 1.5 eV": 0.45}, "shares_at_the_fermi_level_percent": {"Rh 4d": 84, "Mn 3d": 4, "B 2p": 4, "the rest": 8}, "states_at_the_fermi_level_per_eV_per_atom_of_its_element": {"Mn 3d": 0.24, "Rh 4d": 0.92, "B 2p": 0.11}}, "structure": {"cell": {"a": 2.843, "b": 5.54, "c": 12.459}, "sites": [["Mn", "2a", 0, 0, 0], ["Rh", "2d", 0.5, 0, 0.5], ["Rh", "8l", 0, 0.2473, 0.3462], ["B", "4j", 0.5, 0, 0.2842]], "relaxed_in": "r²SCAN", "starting_structure": "a calculated one from the Alexandria database"}, "ground_state": {"method": "r²SCAN", "program": "our DFT code", "energy_above_hull_meV_per_atom": 28, "magnetic_order": "antiferromagnetic"}, "notes_on_the_results": {"notes": ["Within 1.5 eV of the Fermi level the density of states, per eV and atom and averaged over about 0.1 eV, is highest (1.23) at −1.35 eV. Within 1.5 eV of the Fermi level it is lowest (0.30) at +1.45 eV.", "The remaining notes are on the crystal's structure and ground state.", "In its magnetic order, a distortion shifts atoms by up to 0.02 Å, which is averaged out in the structure that is given."]}, "run_times": {"this_property": ["Our DFT code, r²SCAN single point with density of states (32 atoms, 196 k-points, 1,014-point k-mesh for the density of states, spin-polarised): 5.3 min on 16 vCPUs (AMD EPYC)."]}}